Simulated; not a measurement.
{"formula": "MnPaGe2O8", "space_group": "I-4m2", "property": "Bader charges", "method": {"name": "r²SCAN+U (U = 1.7 eV on Mn), with Bader's analysis of the density", "program": "our DFT code", "known_error": "In our tests on over 100 crystals, our DFT code's and VASP's mean charges of an element differed by 0.01 e in the median, and by about 0.3 e at most, in perchlorates, where our DFT code's match a calculation with all the electrons."}, "notes": ["Sites are numbered by element in the order of the structure's list, and are given only where an element's atoms differ by 0.05 e or more.", "A Bader charge is not an oxidation state: in a salt it's usually smaller, and in an alloy it also counts how the atoms share the space.", "Our own script averages the atoms' charges, and gives any maximum of the density on a bond between two like atoms of a non-metal or metalloid to those atoms.", "Electrons between the atoms, as in an electride, count as an atom's unless the density has a maximum there.", "The values leave out spin–orbit coupling.", "The remaining notes are on the crystal's structure and ground state.", "Few compounds of Pa have been made, so a missing competing phase is likelier than usual.", "r²SCAN+U can choose the wrong magnetic order, or give one to a crystal that really has none."], "caution": "The crystal's structure or ground state is in some doubt; see the notes after the results.", "values": {"mean_charges_e": {"Mn": 1.92, "Pa": 3.12, "Ge": 2.46, "O": -1.25}, "charges_of_unlike_sites_e": {"Ge1": 2.51, "Ge2": 2.42}, "mean_basin_volumes_Å3": {"Mn": 8.6, "Pa": 14.2, "Ge": 8.0, "O": 13.5}}, "structure": {"cell": {"a": 6.697, "c": 6.538}, "sites": [["Mn", "2a", 0, 0, 0], ["Pa", "2c", 0, 0.5, 0.25], ["Ge", "2b", 0, 0, 0.5], ["Ge", "2d", 0, 0.5, 0.75], ["O", "8i", 0.1895, 0, 0.6791], ["O", "8i", 0.3043, 0, 0.0658]], "relaxed_in": "r²SCAN+U (U = 1.7 eV on Mn)", "starting_structure": "a calculated one from the Alexandria database"}, "ground_state": {"method": "r²SCAN+U", "program": "our DFT code", "energy_above_hull_meV_per_atom": 160, "magnetic_order": "ferromagnetic", "kind_of_order_is_decided_in_this_method": false}, "notes_on_the_results": {"notes": ["The remaining notes are on the crystal's structure and ground state.", "The Mn ions lie on a symmetry axis and, by a rough count from the net moment, may have their d level partly filled, and no run started from a Jahn–Teller distortion that alternates from ion to ion. So r²SCAN+U could have missed a gap that needs such a distortion, or an order of the orbitals or charges.", "The crystal comes out as a metal with its U, which suits insulators: a U favours moments, and an order of charges or orbitals that would open a gap can be missed.", "Spin–orbit coupling takes the ground state's density of states at the Fermi level from 0.05 to 0.00 per eV per atom."]}, "run_times": {"this_property": ["Our DFT code, r²SCAN+U single point with Bader charges (12 atoms, 1,024 k-points, spin-polarised): 33 s on 16 vCPUs (Intel Xeon)."]}}